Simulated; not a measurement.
{"formula": "LiTbSe2", "space_group": "R-3m", "property": "point defect", "of": {"defect": "interstitial H"}, "method": {"name": "HSE06 supercell at one k-point, with the atoms held where r²SCAN left them after a search in PBEsol, and corrected for its size", "program": "VASP 6.6.1, with our DFT code for the band gap and the permittivities, and pydefect 0.10.1 for the correction", "known_error": "Hydrogen's levels were 0.09 eV from measured ones on average in eight semiconductors."}, "notes": ["Charges from +1 to −1 were calculated, in a supercell of 48 atoms whose images lie 10.7 Å apart. There, at one mean-value k-point, away from Γ, VASP relaxed ten defect structures with PBEsol, and then, with r²SCAN, the best at each charge that the defect held. A relaxation stops, often at its first step in the second functional, once it is predicted to gain under 4 meV more in the first or 8 meV in the second, and that gain is counted. One that runs out of steps may have up to 50 meV left. The size correction (after Kumagai and Oba) uses a static permittivity of 17 to 21 by axis.", "Only its likeliest places were calculated, so a lower one may have been missed. Only the nearest neighbours are listed, so longer bonds may be left out.", "The remaining notes are on the crystal's structure and ground state.", "Tb is calculated as trivalent, with its 4f electrons held in the core, so their moment and levels are left out. Its PAW file is pslibrary's, regenerated with an added f projector that was set by agreement with VASP.", "The gap in r²SCAN is typically 20 to 30% too narrow, by our tests."], "caution": "The crystal's structure or ground state is in some doubt; see the notes after the results.", "structure": {"cell": {"a": 4.074, "c": 19.484}, "sites": [["Li", "3a", 0, 0, 0], ["Tb", "3b", 0, 0, 0.5], ["Se", "6c", 0, 0, 0.2507]], "relaxed_in": "r²SCAN", "starting_structure": "a calculated one from the Materials Project"}, "values": {"host_band_gap_eV": 2.31, "stable_charges": [1, -1], "transition_levels": [{"charges": "+1/-1", "above_valence_band_eV": 1.41, "below_conduction_band_eV": 0.89}]}, "ground_state": {"method": "r²SCAN", "program": "our DFT code", "energy_above_hull_meV_per_atom": 0, "magnetic_order_without_4f_moments": "none"}, "notes_on_the_results": {"notes": ["VASP then ran HSE06 on three of the defect's structures and on the perfect cell, with the atoms held. Those are the states that were stable in r²SCAN or might become so, and the hybrid hasn't tested any other charge. The valence-band top is the perfect cell's highest level, moved by r²SCAN's step from its k-point to the true top, and the gap of 2.3 eV is HSE06's by our DFT code. The 4f electrons of Tb are held in the core, so any band edge, level or trapping that they would bring is left out.", "As the Fermi level rises through the gap, the defect's charge goes from +1 to −1. (+1/−1) lies 1.41 eV above the valence-band top and 0.89 eV below the conduction-band bottom. It takes more than one electron at once (negative U), and there the charge 0 lies 0.68 eV higher.", "Counting from the valence-band top, the study from r²SCAN's energies, in the same gap, has (+1/−1) at 1.38 eV.", "At a charge of +1, it has 1 Se at 1.52 Å. At a charge of −1, it has 3 Tb at 2.21 Å, 1 Li at 2.52 Å and 1 Se at 2.62 Å.", "The remaining notes are on the crystal's structure and ground state.", "Learned potentials relaxed some other structures of this formula and put them higher, and DFT didn't calculate them, so one may still be lower."]}, "run_times": {"this_property": ["Our DFT code, r²SCAN single point (4 atoms, 108 k-points): 7 s on 4 vCPUs (AMD EPYC).", "Our DFT code, HSE06 single point with band energies (4 atoms, 108 k-points, bands at 1 k-point): 25 s on 16 vCPUs (AMD EPYC).", "Our DFT code, r²SCAN single point with band energies (4 atoms, 196 k-points, bands at 4 k-points): 8 s on 4 vCPUs (AMD EPYC).", "Our DFT code, r²SCAN DFPT Γ-point phonons, permittivity and Born charges with their ground state (4 atoms, 108 k-points, 864-point k-mesh for the field's response in a reduced basis, 1,176-point k-mesh for the sum of the electric susceptibility): 3.1 min on 4 vCPUs (Intel Xeon 6975P-C).", "Our DFT code, r²SCAN DFPT Γ-point phonons with their ground state (4 atoms, 392 k-points): 1.7 min on 4 vCPUs (Intel Xeon 6975P-C).", "pydefect, finite-size charge corrections, 12 runs: 2 to 4 s each on 4 vCPUs, summing to 30 s.", "Its runs, timed or not, include those on the perfect crystal, and the semilocal search for the defect's structures."]}}